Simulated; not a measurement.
{"formula": "ScCoRuSi", "space_group": "F-43m", "property": "plasma frequency and Fermi velocity", "method": {"name": "r²SCAN", "program": "The DFT code and BoltzTraP2 26.3.1", "known_error": "In our tests on 28 metals, its plasma frequencies missed the measured ones by 13% in the median and were mostly too high, most of all in the magnets Fe and FeSn, at 1.7 and 2.6 times the measured."}, "notes": ["BoltzTraP2 interpolated the bands from 816 irreducible k-points. The sums over the Fermi surface are at 300 K, without spin–orbit coupling. The plasma frequency is Drude's, unscreened. All electrons are taken to have one mean free path λ, which isn't calculated. Correlations that make electrons heavier are left out.", "The remaining notes are on the crystal's structure and ground state.", "r²SCAN puts the magnetic metals Cr, Fe and Co too low in energy beside many of their compounds, so one that has been made can seem unstable, most of all where that element is among its competing phases."], "caution": "Some of these results are doubtful; see the notes after them.", "values": {"plasma_frequency_eV": 1.03, "rms_fermi_velocity_1e5_m_per_s": 2.95, "resistivity_times_mean_free_path_1e-16_ohm_m2": 164}, "structure": {"cell": {"a": 5.945}, "sites": [["Sc", "4a", 0, 0, 0], ["Co", "4c", 0.25, 0.25, 0.25], ["Ru", "4d", 0.75, 0.75, 0.75], ["Si", "4b", 0.5, 0.5, 0.5]], "relaxed_in": "r²SCAN", "starting_structure": "a calculated one from the Open Quantum Materials Database"}, "ground_state": {"method": "r²SCAN", "program": "dft", "energy_above_hull_meV_per_atom": 99, "magnetic_order": "none"}, "notes_on_the_results": {"notes": ["On their own k-mesh, these sums have 0.061 states per eV and atom at the Fermi level.", "In this method it has few carriers, whose number rests on a slight overlap of the bands, so these figures are only rough.", "The remaining notes are on the crystal's structure and ground state.", "The ground state's bands, in r²SCAN, touch or overlap only slightly, and that functional can close a real gap."]}, "run_times": {"this_property": ["r²SCAN single point with band energies, 7 runs (4 atoms, 1,024 k-points): from 6 s (bands at 56 k-points) to 19 s (bands at 816 k-points) on 4 vCPUs (AMD EPYC), summing to 93 s.", "BoltzTraP2, band interpolation and Boltzmann transport, 4 runs (4 atoms, 5 bands): from 5 s (56 irreducible k-points) to 12 s (816 irreducible k-points) on 4 vCPUs (AMD EPYC), summing to 28 s.", "Together these used 8.1 vCPU-minutes."]}}